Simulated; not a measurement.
{"material": "amorphous Sb₂₉Te₆₃Se₈", "family": "selector and phase-change alloys", "design": {"base": "Te", "second": "Se", "second_percent": 8, "third": "Sb", "third_percent": 29, "fourth": null, "fourth_percent": 0}, "nominal_atomic_percent": {"Sb": 29.0, "Se": 8.0, "Te": 63.0}, "method": "One cell of this glass, which learned potentials quenched from the melt and DFT then relaxed. One cell's values scatter about the glass's. The melts were cooled under a load, which was chosen to bring six trial glasses near their measured densities. So fast a quench leaves more disorder than a real glass has, and the composition may really crystallise or unmix. The cells were relaxed in r²SCAN+rVV10 at one k-point, without spin, first by VASP and then more tightly by our DFT code, which moved this cell's atoms by up to 1.28 Å. The density, the neighbours, the spectrum and HSE06's levels are our DFT code's, of the cells as it left them. The moduli, the formation energy and any dielectric constant are VASP's, of the cells as VASP had left them. A cell counts as relaxed if no force is over 0.15 eV/Å. A learned potential proposes how the ions follow a strain or a field, and directions in which it slides are pinned. That can leave one cell's modulus a fifth too high. The moduli are Voigt's averages, an upper bound. Neighbours are counted within 0.4 Å of the sum of their covalent radii but not across four-membered rings, and their means are over the atoms. The mean bond length averages each kind of bond's median. The formation energy is from the elements' crystals and molecules, whose runs had their own cutoff and k-meshes, with no correction. The electrons' responses are plain r²SCAN's. The spectrum is our DFT code's, of independent electrons on a 2×2×2 mesh, with the empty bands raised by HSE06's shift. Tauc's line is fitted where α is 100,000 to 400,000 per cm. The index is at 1550 nm, from that spectrum alone. The index leaves out the defects' absorption, below the Tauc gap or under 0.25 eV in r²SCAN. From that cut up to the foot of the range of Tauc's fit, or to 0.2 eV above the cut if that is higher, ε₂ is capped by a curve of Tauc's form, (1 − cut/E)², which is scaled to meet the spectrum there, so that ε₂ falls to zero with no step. That shape is a choice. The cut, and the share of ε₂ that the cap keeps, are the whole glass's. A nearly gapless cell's index can be a fifth from the others'. The gap between a cell's HSE06 levels is left out where its gap at Γ in r²SCAN+rVV10 is under 0.25 eV, as such a cell may have a lower state with spin.", "check_against_measurements": {"summary": "Against measurements on chalcogenide films and glasses, this method's mean error, and its root-mean-square error in a change, were: density 3% low and 4% (32 cases, and 1 with no value); Young's modulus 14% low and 20% (32 cases); index 7% high and 11% (18 cases); dielectric constant κ 4% high and 24% (8 cases, and 2 with no value); Tauc gap 22% low and 29% (27 cases). Over amorphous materials of all sorts, they were 1% high and 2% for 50 bond lengths, and 1% high and 13% for 53 coordination numbers. Between like materials the Tauc gap did no better than predicting no change. There were too few cases to judge dielectric constant κ. No formation energy or thermal conductivity was compared. The check didn't have the cap on the spectrum, or our DFT code's relaxation, spectra and levels, so the errors with those are untested.", "properties": {"density": {"bar": "met", "least_change_taken_as_resolved": "10%"}, "Young's modulus": {"bar": "missed, with an error in a change of 20%, against a bar of 13% and 44% for predicting no change", "least_change_taken_as_resolved": "22%"}, "refractive index": {"bar": "missed, with an error in a change of 11%, against a bar of 3.5% and 22% for predicting no change", "least_change_taken_as_resolved": "13%"}, "mean bond length": {"bar": "missed, with an error in a change of 2.7% among films, against a bar of 2% and 22% for predicting no change", "least_change_taken_as_resolved": "4%"}, "mean coordination number": {"bar": "missed, with an error in a change of 13% (15% among films), against a bar of 10% and 69% for predicting no change", "least_change_taken_as_resolved": "17%"}}, "failed": {"Tauc gap, between like materials": "an error in a change of 29%, against a bar of 9% and 24% for predicting no change"}}, "atoms_in_the_cell": {"Sb": 30, "Se": 8, "Te": 65}, "density_g_per_cm3": 5.708, "youngs_modulus_gpa": null, "mean_coordination": 2.583, "mean_bond_length_angstrom": 2.847, "formation_energy_ev_per_atom": 0.008, "refractive_index": 4.658, "tauc_gap_ev": 0.718, "bulk_modulus_gpa": null, "shear_modulus_gpa": null, "hse06_gap_between_levels_at_gamma_ev": null, "failures": ["It gave no response to a field. As VASP had left it, its gap in r²SCAN is under 0.25 eV, which is too narrow for a finite field."], "structure_from_the_learned_potential": {"cubic_cell_side_angstrom": 15.107, "positions_angstrom": {"Sb": [[3.349, 4.803, 4.821], [0.046, 12.699, 4.457], [2.324, 11.363, 8.074], [14.949, 10.296, 1.119], [7.514, 6.225, 9.346], [3.861, 12.906, 12.24], [7.819, 10.889, 14.152], [3.943, 10.082, 14.881], [12.68, 9.322, 4.46], [13.951, 8.918, 12.422], [2.321, 6.106, 0.421], [6.54, 7.588, 1.284], [14.44, 4.126, 10.518], [10.338, 14.28, 14.73], [2.905, 0.436, 9.255], [9.852, 15.027, 7.523], [11.038, 5.983, 8.679], [11.083, 7.227, 0.035], [6.283, 3.049, 7.021], [4.116, 2.745, 12.723], [1.561, 8.646, 4.678], [9.792, 1.472, 2.973], [12.687, 3.022, 0.726], [8.815, 2.513, 10.02], [11.83, 9.966, 7.983], [13.91, 1.047, 7.051], [3.056, 4.61, 8.968], [7.594, 10.055, 9.987], [10.893, 5.715, 3.855], [7.64, 13.378, 2.871]], "Se": [[9.687, 14.104, 4.247], [6.089, 10.368, 1.3], [6.17, 7.946, 10.698], [1.103, 3.782, 2.011], [1.044, 2.87, 8.981], [7.642, 0.398, 8.825], [12.484, 3.751, 8.831], [5.046, 10.522, 12.53]], "Te": [[2.199, 10.808, 2.853], [7.671, 0.401, 1.049], [1.49, 6.786, 8.22], [3.666, 14.894, 3.453], [0.849, 13.276, 0.07], [11.576, 2.76, 5.161], [2.162, 0.501, 11.997], [4.679, 7.231, 14.229], [11.585, 0.542, 9.721], [3.736, 7.064, 3.178], [4.72, 11.425, 5.044], [8.343, 6.107, 5.158], [5.66, 0.447, 11.944], [13.961, 1.742, 12.123], [3.617, 13.161, 0.104], [9.724, 11.851, 1.028], [12.114, 0.296, 1.754], [4.473, 12.989, 9.17], [8.776, 10.626, 4.797], [0.627, 14.912, 2.524], [7.041, 11.912, 6.601], [6.764, 2.61, 4.189], [8.159, 1.356, 12.758], [12.758, 13.421, 13.333], [9.578, 5.598, 11.163], [6.934, 4.405, 0.993], [9.751, 10.167, 11.865], [13.735, 5.94, 0.164], [8.233, 8.061, 14.121], [8.562, 13.654, 12.255], [1.938, 9.758, 10.355], [9.988, 4.106, 1.121], [0.446, 2.363, 15.032], [0.758, 5.629, 5.781], [0.478, 14.271, 8.557], [9.078, 8.605, 8.079], [14.794, 10.19, 6.406], [7.048, 8.509, 4.399], [12.873, 6.278, 12.627], [5.284, 5.744, 6.704], [6.137, 0.004, 4.899], [13.422, 11.593, 9.672], [6.729, 4.294, 13.282], [11.212, 12.976, 10.9], [1.209, 8.558, 13.973], [9.726, 12.274, 8.222], [4.115, 3.927, 1.524], [0.75, 1.635, 4.997], [11.571, 2.719, 13.168], [1.177, 11.99, 11.785], [10.396, 8.308, 2.586], [4.004, 1.539, 0.162], [6.186, 3.731, 10.196], [14.493, 7.892, 2.779], [12.491, 6.778, 5.975], [13.038, 11.871, 2.715], [13.821, 3.559, 3.638], [13.048, 7.791, 9.462], [9.028, 3.63, 7.197], [2.996, 6.209, 11.285], [12.237, 9.811, 14.515], [12.864, 13.91, 5.787], [1.513, 4.481, 13.164], [3.925, 9.385, 6.77], [2.39, 14.498, 5.97]]}}, "structure_relaxed_by_dft": {"cubic_cell_side_angstrom": 15.41, "positions_angstrom": {"Sb": [[3.307, 4.767, 4.814], [15.049, 13.078, 4.537], [2.305, 12.043, 7.921], [15.139, 10.545, 1.199], [7.817, 6.228, 9.466], [4.051, 13.18, 12.284], [8.065, 11.114, 14.275], [4.014, 10.438, 14.976], [12.816, 9.609, 4.414], [14.214, 8.94, 12.814], [2.549, 6.351, 0.501], [6.588, 7.971, 1.123], [14.879, 4.002, 10.943], [10.567, 14.484, 14.978], [3.137, 0.504, 9.365], [9.943, 15.119, 7.858], [11.508, 5.84, 8.922], [11.421, 7.138, 0.087], [6.382, 2.686, 7.077], [4.345, 2.781, 12.903], [1.608, 8.982, 4.66], [9.849, 1.338, 3.079], [12.9, 2.913, 0.925], [8.999, 2.448, 10.163], [12.261, 9.934, 8.406], [13.953, 1.348, 6.89], [3.107, 5.23, 9.745], [7.895, 10.055, 10.169], [10.925, 6.022, 4.134], [7.776, 13.512, 2.85]], "Se": [[9.704, 14.28, 4.322], [6.109, 10.677, 1.129], [6.483, 7.92, 10.885], [1.224, 3.97, 2.053], [1.428, 3.276, 9.306], [7.804, 0.247, 9.252], [12.933, 3.641, 9.252], [5.063, 10.713, 12.608]], "Te": [[2.144, 11.103, 2.861], [7.883, 0.372, 1.177], [1.914, 7.265, 8.096], [3.425, 15.236, 3.294], [0.981, 13.517, 15.213], [11.953, 2.883, 5.309], [2.45, 0.606, 12.124], [4.733, 7.488, 14.397], [11.78, 0.322, 9.923], [3.841, 7.21, 3.455], [5.032, 11.745, 5.012], [8.375, 6.318, 5.397], [5.994, 0.516, 12.435], [14.442, 1.516, 12.379], [3.768, 13.496, 15.269], [9.853, 12.026, 0.932], [12.339, 0.322, 2.055], [4.568, 13.316, 9.17], [8.968, 10.784, 4.918], [0.522, 15.243, 2.011], [7.263, 12.041, 6.744], [6.714, 2.273, 4.253], [8.364, 1.74, 13.206], [12.909, 13.421, 13.642], [9.905, 5.585, 11.272], [7.206, 4.792, 0.861], [10.023, 10.264, 12.112], [14.007, 5.854, 0.205], [8.514, 8.322, 14.479], [8.835, 14.14, 12.684], [1.794, 10.306, 10.135], [10.22, 3.879, 1.12], [0.537, 2.26, 0.361], [0.924, 5.617, 6.132], [0.67, 14.81, 8.69], [9.527, 8.666, 8.327], [15.017, 10.749, 6.248], [7.231, 8.674, 4.456], [13.192, 6.275, 12.986], [5.062, 5.243, 6.962], [5.866, 15.123, 4.778], [13.623, 11.627, 10.245], [7.003, 4.386, 13.489], [11.307, 13.071, 11.177], [1.065, 8.784, 14.531], [9.952, 12.346, 8.492], [4.416, 4.212, 1.513], [0.459, 1.758, 4.797], [12.141, 2.445, 13.578], [1.334, 12.343, 11.924], [10.598, 8.399, 2.608], [4.192, 1.833, 0.177], [6.431, 3.76, 10.304], [14.688, 8.203, 2.804], [12.636, 7.204, 6.089], [13.049, 12.182, 2.73], [13.952, 3.93, 3.685], [13.481, 7.672, 9.744], [9.082, 3.483, 7.285], [1.813, 6.768, 11.79], [12.441, 9.802, 14.89], [13.104, 14.165, 6.323], [1.703, 4.732, 13.652], [3.851, 9.854, 6.669], [2.135, 15.048, 5.936]]}}, "structure_as_vasp_had_left_it": {"cubic_cell_side_angstrom": 15.363, "positions_angstrom": {"Sb": [[3.247, 4.903, 4.714], [15.323, 12.967, 4.436], [2.299, 11.787, 8.093], [15.287, 10.461, 1.15], [7.684, 6.34, 9.435], [3.909, 13.2, 12.368], [8.111, 11.151, 14.243], [4.026, 10.402, 14.972], [12.907, 9.53, 4.437], [14.169, 8.914, 12.649], [2.474, 6.34, 0.347], [6.639, 7.989, 1.178], [14.782, 4.17, 10.709], [10.484, 14.574, 14.94], [2.874, 0.424, 9.42], [9.974, 15.173, 7.779], [11.312, 5.963, 8.828], [11.393, 7.173, 0.034], [6.319, 2.87, 7.047], [4.154, 2.591, 13.047], [1.585, 8.837, 4.742], [9.878, 1.331, 3.109], [12.935, 2.966, 0.849], [8.947, 2.532, 10.107], [12.242, 10.059, 8.312], [13.899, 1.16, 6.948], [3.17, 4.579, 9.201], [7.861, 10.162, 10.129], [10.985, 5.939, 4.06], [7.737, 13.479, 2.892]], "Se": [[9.717, 14.211, 4.338], [6.111, 10.666, 1.185], [6.396, 8.074, 10.853], [1.122, 4.125, 1.989], [1.117, 2.851, 9.155], [7.765, 0.364, 9.053], [12.761, 3.751, 9.139], [5.1, 10.808, 12.633]], "Te": [[2.209, 11.086, 2.921], [7.825, 0.412, 1.232], [1.578, 6.789, 8.594], [3.446, 15.161, 3.435], [0.909, 13.504, 0.048], [11.948, 2.76, 5.308], [2.226, 0.53, 12.222], [4.795, 7.527, 14.362], [11.709, 0.431, 9.941], [3.744, 7.324, 3.234], [4.88, 11.48, 5.232], [8.427, 6.309, 5.303], [5.893, 0.461, 12.199], [14.309, 1.823, 12.386], [3.687, 13.521, 0.009], [9.885, 12.098, 0.966], [12.293, 0.299, 1.891], [4.498, 13.226, 9.355], [8.907, 10.822, 4.924], [0.552, 15.191, 2.371], [7.179, 11.996, 6.813], [6.704, 2.233, 4.25], [8.231, 1.724, 13.1], [12.84, 13.576, 13.591], [9.779, 5.666, 11.232], [7.161, 4.754, 0.869], [10.019, 10.283, 12.072], [13.99, 5.875, 0.139], [8.524, 8.33, 14.427], [8.671, 14.064, 12.579], [1.875, 10.137, 10.369], [10.233, 3.907, 1.212], [0.571, 2.46, 0.116], [0.884, 5.889, 5.943], [0.52, 14.431, 8.736], [9.416, 8.708, 8.267], [14.966, 10.561, 6.385], [7.243, 8.676, 4.401], [13.139, 6.243, 12.856], [5.188, 5.53, 6.713], [5.976, 15.048, 4.934], [13.567, 11.674, 10.195], [6.863, 4.365, 13.422], [11.204, 13.132, 11.176], [1.229, 8.68, 14.144], [9.933, 12.4, 8.423], [4.424, 4.211, 1.474], [0.561, 1.717, 4.977], [11.934, 2.634, 13.531], [1.226, 12.209, 12.043], [10.645, 8.348, 2.58], [4.112, 1.659, 0.383], [6.349, 3.816, 10.327], [14.758, 8.084, 2.807], [12.639, 7.12, 6.072], [13.3, 12.057, 2.625], [14.004, 3.771, 3.681], [13.346, 7.737, 9.668], [9.034, 3.608, 7.235], [2.995, 6.382, 11.463], [12.494, 9.797, 14.819], [13.046, 14.112, 5.845], [1.681, 4.686, 13.378], [3.839, 9.543, 6.922], [2.194, 14.838, 6.047]]}}, "notes_on_the_results": {"why_null": "Values of hse06_gap_between_levels_at_gamma_ev that aren't known to be sound are left out. Values of youngs_modulus_gpa, bulk_modulus_gpa and shear_modulus_gpa that aren't known to be sound are left out."}, "run_times": ["melt and quench on a learned NEP in LAMMPS, and an anneal on PET-MAD-S 1.6, 6 runs (97 to 103 atoms): 1,149 to 1,503 s each on 4 vCPUs (AMD EPYC).", "r²SCAN+rVV10 relaxation in our DFT code, 5 runs (97 to 103 atoms): 137 to 609 s each on 8 vCPUs (Intel Xeon).", "r²SCAN optical spectrum and HSE06 levels in our DFT code, 5 runs (97 to 103 atoms): 130 to 294 s each on 16 vCPUs (AMD EPYC, Intel Xeon)."]}